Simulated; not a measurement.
{"material": "A free film of cubic (fluorite, Fm-3m) CeO2 with (100) faces, 6 layers of cations thick, at its crystal's own lattice, with 4 × (H2O taken up) on each face of the cell", "series": ["A free film of cubic (fluorite, Fm-3m) CeO2 with (100) faces, 6 layers of cations thick, at its crystal's own lattice, with both faces ended alike. What changes is the ending.", "A free film of cubic (fluorite, Fm-3m) CeO2 with (100) faces, 6 layers of cations thick, at its crystal's own lattice, with n × (H2O taken up) on each face of the cell. What changes is the number n."], "method": "Plane-wave PAW DFT in VASP 6.6.1, with static nuclei and a 600 eV cutoff, on a neutral periodic film of Ce12O32H16 with 14 Å of vacuum and a dipole correction. It was cut from the crystal's r²SCAN+rVV10 structure (indexed on a cell of 5.427, 5.427 and 5.427 Å at 90.0°, 90.0° and 90.0°), with a face of 5.427 × 5.427 Å at 90.0°. Energies are on a 2×2 k-mesh that is shifted off Γ. Levels are on a 2×2 one with Γ, which can miss a band's edge, and so are HSE06's energies, as differences from r²SCAN+rVV10's. One-shot HSE06 is HSE06's energy and levels on r²SCAN+rVV10's orbitals, without self-consistency. There is no vibrational energy, substrate or electrode. The learned potential PET-MAD, with an electrostatic term of ours, relaxed 723 arrangements of a face on 1 cut of the crystal, with the inside held, and then 48 whole films. With its steps, r²SCAN+rVV10 relaxed 3 structures, and this is the lowest that keeps the phase. The others ended +0.01 and +0.02 eV from it. No larger cell was searched, and no other phase unless the film fell into it. Every atom was free, with no symmetry. The other functionals' values are single points on that structure and on its crystal's. By our own marks, a film keeps its phase if at most a twentieth of its middle layers' bonds break, as few are new, and as vectors they lie within 0.35 Å of the crystal's on average. A bond that moves by over 1.2 Å counts as broken.", "known_errors": ["r²SCAN+rVV10's adsorption energies of water, with no vibrations, against 10 heats measured on oxides' powders: 39% off on average (our mark is 25%), and 10 are too large in size; the changes between them are 59% off (mark 50%), and 26 of 33 go the right way. This missed our marks.", "r²SCAN+rVV10's adsorption energies of water and ammonia, with no vibrations, against 6 from thermal desorption off single faces of TiO2 and MgO: 24% off on average (our mark is 25%), and 5 are too large in size; the changes between them are 40% off (mark 50%), and 6 of 6 go the right way. This met our marks.", "r²SCAN+rVV10's surface energies with water, against 7 measured on powders: 62% off on average (our mark is 25%), and 0 are too large in size; the changes between them are 92% off (mark 50%), and 13 of 17 go the right way. This missed our marks.", "The crystals' ionisation energies in HSE06, one-shot or self-consistent, against 9 from photoemission on oxides and GaN: 7% off on average (our mark is 10%), and 3 are too large in size; the changes between them are 71% off (mark 50%), and 24 of 27 go the right way. This missed our marks.", "A search with twice the effort, from another seed, found a lower form, by over 0.02 J/m², in 3 of 34 films with an ending or moved ions that keep their phase. The largest gain was 0.09 J/m², or 8% of their mean surface energy.", "The records give the forms so found, but a film with no such start may have missed as much.", "With hydrogen on the faces, the levels depend on which of several nearly tied arrangements is lowest. In 33 of our first 94 watered films with several forms, those within 0.1 eV of each other differed by over 0.5 eV in the vacuum's step, and by up to 1.9 eV, or 30% of an ionisation energy.", "In PBEsol, Quantum ESPRESSO's energies for each area differ from VASP's by 1.1% on average, in 82 of our bare films.", "On average over the 20 of our bare CeO2 films that had both, one-shot HSE06 differs from self-consistent HSE06 by 1.1% in the energy for each area, -0.05 eV (-0.7%) in the ionisation energy and +1.02 eV (+32.1%) in the gap."], "doubts": ["Some of these results are doubtful; see the notes after them."], "thickness_at_the_crystal's_density_nm": 1.63, "r²SCAN+rVV10_phase": "Of the 48 bonds that its middle has as cut, it has broken 0, and it has made 0 new. As vectors they lie 0.01 Å from the crystal's. The coordination there is 8.0. So it keeps its phase.", "energies": {"about": "The film's energy over that of its crystal and the gases, for the area of its two faces, so it's their mean. The cell takes up 8 H2O, as free molecules at 0 K.", "surface_energy_J_per_m2": {"r²SCAN+rVV10": -0.814, "r²SCAN": -0.743, "PBEsol": -0.821, "LDA": -1.411, "one-shot HSE06": -0.528, "HSE06": -0.538}, "the_compound's_usual_phase": "cubic (fluorite, Fm-3m)", "the_film's_energy_over_that_phase's_crystal_and_the_gases_meV_per_cation": {"r²SCAN+rVV10": -249.3, "r²SCAN": -227.5, "PBEsol": -251.4, "LDA": -432.3, "one-shot HSE06": -161.7, "HSE06": -164.8}, "coverage": "13.58 × (H2O taken up) per nm²", "energy_of_the_change_from_the_bare_film_eV": {"for": "each (H2O taken up)", "r²SCAN+rVV10": -1.256, "r²SCAN": -1.11, "PBEsol": -1.13, "LDA": -1.527, "one-shot HSE06": -0.937, "HSE06": -0.951, "methods_agree_on_the_sign": "yes"}}, "r²SCAN+rVV10_stress": {"about": "The film's stress beyond its crystal's, as the mean of its two faces. It's positive where a face would shrink, and x is along the cell's first axis.", "surface_stress_N_per_m": {"xx": -0.78, "yy": -0.78, "xy": 0.13}}, "levels_eV": {"the_top's_vacuum_over_the_bottom's": {"r²SCAN+rVV10": 0.0, "r²SCAN": 0.0, "PBEsol": 0.0, "LDA": 0.0, "HSE06": 0.0}, "about_the_edges": "Against the vacuum beside each face. The film's own edges are its last filled and first empty levels, wherever in the film they lie. The crystal's edges are those of the bulk, placed by the mean potential at the middle layers' cations, so they leave out surface states and confinement.", "the_film's_own_edges": {"r²SCAN+rVV10": {"top": {"ionisation_energy": 7.33, "electron_affinity": 5.1}, "bottom": {"ionisation_energy": 7.33, "electron_affinity": 5.1}, "gap": 2.23}, "one-shot HSE06": {"top": {"ionisation_energy": 7.89, "electron_affinity": 3.37}, "bottom": {"ionisation_energy": 7.89, "electron_affinity": 3.37}, "gap": 4.53}, "HSE06": {"top": {"ionisation_energy": 8.11, "electron_affinity": 4.55}, "bottom": {"ionisation_energy": 8.11, "electron_affinity": 4.55}, "gap": 3.56}}, "the_crystal's_edges": {"r²SCAN+rVV10": {"top": {"ionisation_energy": 7.3, "electron_affinity": 5.11}, "bottom": {"ionisation_energy": 7.31, "electron_affinity": 5.12}, "gap": 2.19}, "one-shot HSE06": {"top": {"ionisation_energy": 7.86, "electron_affinity": 3.4}, "bottom": {"ionisation_energy": 7.86, "electron_affinity": 3.4}, "gap": 4.46}, "HSE06": {"top": {"ionisation_energy": 8.08, "electron_affinity": 4.57}, "bottom": {"ionisation_energy": 8.08, "electron_affinity": 4.57}, "gap": 3.51}}, "change_in_the_crystal's_ionisation_energy_from_the_bare_film_as_the_faces'_mean": {"r²SCAN+rVV10": -0.26, "one-shot HSE06": -0.27, "HSE06": -0.22, "methods_agree_on_the_sign": "yes"}}, "r²SCAN+rVV10_structure": {"about": "Coordinations are Hoppe's effective ones, with their weighted bond lengths. An anion's charge is Bader's, with its hydrogens'. A face's anions are those down to 1.2 Å under its outer layer of cations.", "space_group_within_0.05_A": "P1", "its_cut_leaves_two_like_faces": true, "the_crystal": {"coordination": 8.0, "bond_A": 2.35, "bader_charge_e": 2.38, "anions": ["8 O on 4 cations at 2.35 Å, -1.19 e"]}, "layers_of_cations_from_the_top": {"coordination": [8.0, 7.9, 8.0, 8.0, 7.9, 8.0], "bond_A": [2.356, 2.347, 2.35, 2.35, 2.347, 2.356], "bader_charge_e": [2.43, 2.38, 2.38, 2.38, 2.38, 2.43]}, "spacings_between_them_A": [2.713, 2.713, 2.714, 2.714, 2.713], "their_changes_from_the_crystal's_percent": [0.0, 0.0, 0.0, 0.0, 0.0], "each_face's_anions_and_any_foreign_ones_inside": {"top": ["4 OH on 2 cations at 2.36 Å, -0.62 e", "2 OH2 on 0 cations, -0.00 e"], "bottom": ["4 OH on 2 cations at 2.37 Å, -0.62 e", "2 OH2 on 0 cations, -0.00 e"]}, "cell_A": [[5.427, 0.0, 0.0], [0.0, 5.427, 0.0], [0.0, 0.0, 35.7]], "fractional_positions": {"H": "0.0303 0.9181 0.8040; 0.9861 0.4294 0.8009; 0.8237 0.2795 0.7736; 0.9197 0.7758 0.7713; 0.2708 0.7161 0.7517; 0.1546 0.2070 0.7515; 0.5471 0.4564 0.7297; 0.9552 0.9617 0.7243; 0.9615 0.4543 0.2757; 0.4561 0.0462 0.2704; 0.2069 0.6538 0.2485; 0.7160 0.7700 0.2483; 0.7762 0.4190 0.2287; 0.2800 0.3230 0.2264; 0.4300 0.4856 0.1991; 0.9186 0.5298 0.1960", "O": "0.0363 0.7570 0.7922; 0.9559 0.2619 0.7921; 0.3228 0.6791 0.7261; 0.6762 0.3296 0.7258; 0.1738 0.1773 0.7245; 0.8262 0.8312 0.7243; 0.2417 0.7553 0.6526; 0.2551 0.2552 0.6522; 0.7560 0.2390 0.6521; 0.7400 0.7394 0.6515; 0.2484 0.7471 0.5762; 0.7475 0.2483 0.5761; 0.2473 0.2471 0.5760; 0.7485 0.7484 0.5758; 0.7476 0.2477 0.5001; 0.2477 0.7480 0.5001; 0.2476 0.2480 0.5000; 0.7477 0.7477 0.4998; 0.7480 0.2484 0.4242; 0.2467 0.7472 0.4240; 0.2480 0.2473 0.4240; 0.7467 0.7483 0.4238; 0.7391 0.2394 0.3485; 0.2387 0.2557 0.3480; 0.2548 0.7547 0.3478; 0.7549 0.7412 0.3474; 0.8309 0.3254 0.2757; 0.1769 0.6730 0.2755; 0.3294 0.1754 0.2742; 0.6788 0.8220 0.2739; 0.2624 0.4554 0.2080; 0.7576 0.5358 0.2078", "Ce": "0.4993 0.0014 0.6906; 0.9971 0.5010 0.6894; 0.9981 0.9976 0.6140; 0.4979 0.4977 0.6140; 0.4978 0.9977 0.5380; 0.9976 0.4978 0.5380; 0.4974 0.4977 0.4620; 0.9974 0.9979 0.4620; 0.4973 0.9976 0.3860; 0.9972 0.4978 0.3860; 0.5006 0.4964 0.3106; 0.0010 0.9986 0.3094"}}, "notes_on_the_results": {"doubts": ["Some of its molecules are on no cation, and can turn at little cost, so its levels and the vacuum's step are those of just one of many nearly tied arrangements."]}, "run_times": ["a crystal's r²SCAN+rVV10 relaxation in VASP, with steps from PET-MAD (12 atoms): 352 s on 16 vCPUs (AMD EPYC).", "a search of the faces with the learned potential PET-MAD, 5 runs (36 to 60 atoms): 276 to 826 s each on 16 vCPUs (AMD EPYC, Intel Xeon).", "a film's r²SCAN+rVV10 relaxation in VASP, with steps from PET-MAD, 7 runs (36 to 60 atoms): 991 to 2,152 s each on 16 vCPUs (AMD EPYC, Intel Xeon).", "relaxations with the learned potential PET-MAD, 2 runs (36 to 60 atoms): 37 to 47 s each on 8 vCPUs (AMD EPYC).", "a film's single points in VASP, in r²SCAN+rVV10, r²SCAN, PBEsol and the LDA, with Bader's charges by critic2, 2 runs (36 to 60 atoms): 908 to 1,181 s each on 16 vCPUs (AMD EPYC, Intel Xeon).", "a film's one-shot HSE06 single point in VASP, after one in r²SCAN+rVV10, 2 runs (36 to 60 atoms): 349 to 874 s each on 16 vCPUs (AMD EPYC, Intel Xeon).", "a film's HSE06 single point in VASP, after one in r²SCAN+rVV10, 2 runs (36 to 60 atoms): 1,993 to 4,276 s each on 32 vCPUs (AMD EPYC).", "a crystal's single points in VASP, in r²SCAN+rVV10, r²SCAN, PBEsol and the LDA, with Bader's charges by critic2 (12 atoms): 243 s on 8 vCPUs (AMD EPYC).", "a crystal's one-shot HSE06 single point in VASP, after one in r²SCAN+rVV10, 2 runs (12 atoms): 156 to 158 s each on 8 vCPUs (AMD EPYC).", "a crystal's HSE06 single point in VASP, after one in r²SCAN+rVV10 (12 atoms): 1,001 s on 16 vCPUs (AMD EPYC).", "a crystal's single points in VASP, in r²SCAN+rVV10, r²SCAN, PBEsol and the LDA, with Bader's charges by critic2 (12 atoms): 230 s on 16 vCPUs (AMD EPYC).", "a crystal's HSE06 single point in VASP, after one in r²SCAN+rVV10 (12 atoms): 1,043 s on 32 vCPUs (AMD EPYC).", "a molecule's r²SCAN+rVV10 relaxation in VASP, and its single points in the other functionals (3 atoms): 457 s on 16 vCPUs (AMD EPYC)."]}